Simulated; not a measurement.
{"formula": "Sn2(SO4)3", "space_group": "R-3", "property": "Mössbauer parameters", "of": {"nucleus": "119Sn"}, "method": {"name": "r²SCAN", "program": "dft", "known_error": "In our tests its isomer shifts missed 27 measured ones by 0.12 mm/s on average, and its splittings were typically a quarter off, and too large for tin(II)."}, "notes": ["The parameters are for atoms at rest. Velocities are for the γ ray of 23.87 keV. The splitting has the sign of eQVzz, for the excited level's tabulated quadrupole moment Q of −132 mb (Stone, IAEA, INDC(NDS)-0833, 2021). A site's number counts its element's sites in the structure's order.", "The isomer shift is against CaSnO₃ or SnO₂, from the density at the nucleus by a straight line that is fitted to the measured shifts of 27 sites. How well it ranks similar crystals hasn't been tested.", "Spin–orbit coupling is left out, which can move the gradients at and beside Sn. In our tests it moved some heavy elements' by next to nothing, and Bi's in Bi₂Se₃ by over half.", "The remaining notes are on the crystal's structure and ground state.", "The gap in r²SCAN is typically 20 to 30% too narrow, by our tests."], "caution": "The crystal's structure or ground state is in some doubt; see the notes after the results.", "structure": {"cell": {"a": 8.391, "c": 25.194}, "sites": [["Sn", "6c", 0, 0, 0.1318], ["Sn", "6c", 0, 0, 0.3382], ["S", "18f", 0.0088, 0.3158, 0.2582], ["O", "18f", 0.0267, 0.2656, 0.2049], ["O", "18f", 0.072, 0.8417, 0.0713], ["O", "18f", 0.0838, 0.8529, 0.7065], ["O", "18f", 0.0906, 0.8637, 0.3855]], "relaxed_in": "r²SCAN", "starting_structure": "a calculated one from the Alexandria database"}, "values": {"sites": {"Sn1": {"isomer_shift_mm_per_s": 4.31, "quadrupole_splitting_mm_per_s": 1.03, "Vzz_1e21_V_per_m2": -12.4, "asymmetry": 0, "Vzz_axis": "along c"}, "Sn2": {"isomer_shift_mm_per_s": -0.17, "quadrupole_splitting_mm_per_s": 0.03, "Vzz_1e21_V_per_m2": -0.37, "asymmetry": 0, "Vzz_axis": "along c"}}, "mean_isomer_shift_mm_per_s": 2.07}, "ground_state": {"method": "r²SCAN", "program": "dft", "energy_above_hull_meV_per_atom": 17, "magnetic_order": "none"}, "notes_on_the_results": {"notes": ["By Löwdin's projections, Sn1's valence shell holds 1.91 s and 0.96 p electrons, of which the p orbital along the axis of Vzz holds 0.41 electrons, and the two across it 0.28 each on average; Sn2's valence shell holds 0.76 s and 1.35 p electrons, of which the p orbital along the axis of Vzz holds 0.45 electrons, and the two across it 0.45 each on average. These counts move charge from anions to cations, so they compare only between sites with like neighbours, and to about 0.03 electron. In our tests an imbalance of under 0.2 electron followed the gradient poorly. In a few test crystals an s electron was worth about +3.6 mm/s of shift, and a p electron −0.4.", "The remaining notes are on the crystal's structure and ground state.", "Learned potentials relaxed some other structures of this formula and put them higher, and DFT didn't calculate them, so one may still be lower."]}, "run_times": {"this_property": ["r²SCAN single point with electric field gradients (34 atoms, 98 k-points): 9 s on 16 vCPUs (AMD EPYC).", "r²SCAN single point (34 atoms, 98 k-points): 11 s on 16 vCPUs (AMD EPYC).", "Together these used 5.3 vCPU-minutes."]}}